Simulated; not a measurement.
{"formula": "Sr2MnPd3Sb4", "space_group": "P-4m2", "property": "altermagnetism and spin splitting", "method": {"name": "r²SCAN", "program": "dft", "known_error": "Its classing of a given order agreed with a second analysis for all 137 antiferromagnets in our tests, so it is as sure as the calculated order and structure."}, "notes": ["These values belong to the calculated collinear order, which may well not be the real one, and another order would have others.", "The values leave out spin–orbit coupling.", "The remaining notes are on the crystal's structure and ground state.", "r²SCAN can give a metal moments that are too large, or that the real one lacks, and can choose the wrong order."], "caution": "The crystal's structure or ground state is in some doubt; see the notes after the results.", "structure": {"cell": {"a": 4.619, "c": 11.14}, "sites": [["Sr", "2g", 0, 0.5, 0.2496], ["Mn", "1a", 0, 0, 0], ["Pd", "1b", 0.5, 0.5, 0], ["Pd", "2g", 0, 0.5, 0.6265], ["Sb", "1c", 0.5, 0.5, 0.5], ["Sb", "1d", 0, 0, 0.5], ["Sb", "2g", 0, 0.5, 0.8669]], "relaxed_in": "r²SCAN", "starting_structure": "a calculated one from the Alexandria database"}, "values": {"is_altermagnet": false, "largest_spin_moment_within_a_sphere_μB": 4.09}, "ground_state": {"method": "r²SCAN", "program": "dft", "energy_above_hull_meV_per_atom": 4, "magnetic_order": "antiferromagnetic", "kind_of_order_is_decided_in_this_method": false}, "notes_on_the_results": {"notes": ["In the calculated order, spins are parallel out to 10.33 Å, and opposed in all of the Mn–Mn pairs at 11.14 Å and in all at 12.06 Å. The real crystal's pattern can be another.", "It isn't an altermagnet, since a translation takes one spin's atoms to the other's, which makes the two spins' bands the same at every k-point. None of the orders that were searched is one.", "The remaining notes are on the crystal's structure and ground state.", "The magnetic order is undecided, since the lowest states are too close to rank with confidence."]}}